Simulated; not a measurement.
{"formula": "Mg4HgS5", "space_group": "R3m", "property": "lattice thermal conductivity", "of": {"temperature_K": 600}, "method": {"name": "the phonons' Boltzmann equation with three-phonon, four-phonon and isotope scattering, and wave-like tunnelling between branches, on forces from r²SCAN", "program": "The DFT code, phono3py 4.13 and FourPhonon 1.3, with our own scripts for the force constants", "known_error": "In our tests near 300 K, some in PBEsol, crystals that were too anharmonic for this method or had imaginary modes came out at 0.3 to 4 times the measured value."}, "notes": ["Mg and Hg are ordered here on sites with like surroundings, over which a real sample may mix them at random. The conductivity is the ordered model's. Scattering by disorder is left out, so the disordered alloy's may be several times lower, above all where it mixes unlike masses.", "Wavevectors q are in the reciprocal axes of the conventional cell.", "The values leave out spin–orbit coupling.", "The remaining notes are on the crystal's structure and ground state.", "The gap in r²SCAN is typically 20 to 30% too narrow, by our tests."], "caution": "Some of these results are doubtful; see the notes after them.", "values": {"conductivity_W_per_m_K": null}, "structure": {"cell": {"a": 4.044, "c": 49.432}, "sites": [["Mg", "3a", 0, 0, 0], ["Mg", "3a", 0, 0, 0.1969], ["Mg", "3a", 0, 0, 0.3988], ["Mg", "3a", 0, 0, 0.7978], ["Hg", "3a", 0, 0, 0.597], ["S", "3a", 0, 0, 0.1472], ["S", "3a", 0, 0, 0.3492], ["S", "3a", 0, 0, 0.5454], ["S", "3a", 0, 0, 0.7482], ["S", "3a", 0, 0, 0.9505]], "relaxed_in": "r²SCAN", "starting_structure": "a calculated one from the Alexandria database"}, "ground_state": {"method": "r²SCAN", "program": "dft", "energy_above_hull_meV_per_atom": 38, "magnetic_order": "none"}, "notes_on_the_results": {"notes": ["The conductivity isn't settled, since in displacements as large as thermal motion's at 600 K the cubic forces are 32.4% of the harmonic ones, and we trust force constants of the lattice at rest only up to 30%. Its phonons' widths are on average 6.1% of their frequencies. The fitted force constants give no imaginary phonon.", "The solution itself came to 2.89 W/(m K), as a mean over directions. That and the figures below may be far off, and count as no values. In our tests, crystals that were too anharmonic mostly came out at 0.4 to 0.9 times their measured conductivities, but CuI at 4 times. The force constants were fitted to the forces in 142 randomly displaced supercells, with Born charges found by perturbation theory with r²SCAN.", "By direction, the solution came to 4.03 W/(m K) in the plane of a and b, and 0.60 along c.", "The heat capacity is 1.72 MJ/(m³ K). In displacements as large as classical thermal motion's, the cubic forces are 32% of the harmonic ones. The strongest bonds set that figure, which says little of a loosely held atom. Over all the modes, most of which carry little heat, the phonons' widths are on average 6.1% of their frequencies, and would be 2.8% without four-phonon scattering. Four-phonon collisions make 31% of the scattering of those that carry the heat.", "Half of the heat is carried by phonons below 110 cm⁻¹, and nine tenths below 182, in a spectrum that reaches 421. Half is carried by free paths of over 8.0 nm, in modes that hold 5.7% of the heat capacity. Half is carried by phonons that are faster than 2.6 km/s, and half by those that live longer than 3.0 ps. These medians follow whichever modes still carry the heat, so more scattering can raise them. Those figures are of the mean over directions. In the worst one, half of the heat is carried by modes that hold 0.13% of the heat capacity, and the carriers' velocities have a median component that way of 1.4 km/s, and their lifetimes a median of 7.9 ps. In the best, those are 3.7%, 2.2 km/s and 3.0 ps.", "By frequency, in steps of 50 cm⁻¹ from zero, the shares of the heat are 13, 27, 42, 10, 3 and 1%, with 4% above 300. By branch, counted from the lowest at each wavevector, the first 6 carry 3, 2, 3, 10, 12 and 8%, and the other 24 together 62%.", "These are the 8 modes with the largest shares of the heat on this mesh of 867 wavevectors, each with its number of equivalent wavevectors, its frequency, speed and lifetime, and their joint share: branch 7 at q = (1/17, 1/17, 1), ×12, 72 cm⁻¹, 5.4 km/s, 6.0 ps, 1.8%; branch 1 at q = (1/17, 0, 0), ×6, 13 cm⁻¹, 2.6 km/s, 28 ps, 1.4%; branch 5 at q = (0, 0, 1), a wave that triples the cell, ×2, 36 cm⁻¹, 4.5 km/s, 13 ps, 0.9%; branch 2 at q = (1/17, 0, 0), ×6, 13 cm⁻¹, 1.9 km/s, 33 ps, 0.9%; branch 7 at q = (2/17, 0, 1), ×6, 77 cm⁻¹, 5.2 km/s, 5.7 ps, 0.8%; branch 4 at q = (1/17, 1/17, 1), ×12, 42 cm⁻¹, 3.0 km/s, 8.3 ps, 0.8%; branch 3 at q = (1/17, 0, 0), ×6, 24 cm⁻¹, 2.4 km/s, 17 ps, 0.7%; branch 5 at q = (0, 1/17, 1), ×6, 48 cm⁻¹, 4.5 km/s, 6.4 ps, 0.7%. The modes nearest Γ also stand for the longer waves that the mesh misses, so their shares, and those of the lowest frequencies, depend on the mesh. The four-phonon rates are sampled at random, so the lifetime and share of a mode that is scattered mostly that way can be far off.", "It would be 51% higher without four-phonon scattering, 1% higher with one isotope of each element, and 3% lower by relaxation times, which treat every collision as resisting the flow. Tunnelling between modes gives 10% of it, or 0.28 W/(m K), which is left out of the shares of the heat above. Our own correction for the longest sound waves, which phono3py's mesh samples poorly, gives 2% of the conductivity. In grains of 100 nm, whose walls scatter every phonon, it is 2.63 W/(m K), or 91% as much. Of the heat in those grains, tunnelling aside, half is carried below 112 cm⁻¹ and nine tenths below 193, and the lowest three branches carry 7%. With the bulk crystal's tunnelling, the conductivity within such a grain is 3.70 W/(m K) along a, 3.70 along b and 0.51 along c. Tunnelling isn't calculated again for the mean values without four-phonon scattering, with one isotope of each element and in grains, but is held at 0.28 W/(m K).", "By the fitted force constants, the lowest optical mode at Γ is 27 cm⁻¹, moving the atoms mostly perpendicular to c, with 46% of its kinetic energy on Hg, 32% on S and 22% on Mg; and the lowest mode of the waves that double the cell, at q = (0, 0, 3/2), is 16 cm⁻¹, moving the atoms mostly perpendicular to c, with 82% of its kinetic energy on Hg and 14% on S. Under 40 cm⁻¹ the fit can be off by tens of cm⁻¹, and can hide a weak instability.", "At 600 K its phonons are strongly damped. Heat then also shifts their frequencies, which is left out, and can change the value by a third or more.", "A separate calculation of its harmonic spectrum, by frozen waves, found no imaginary mode at its own wavevectors."]}, "run_times": {"this_property": ["Drawing of randomly displaced supercells: 1 s on 4 vCPUs (AMD EPYC).", "r²SCAN single point, 114 runs: from 11 s (30 atoms, 9 k-points) to 26 s (50 atoms, 4 k-points) on 4 vCPUs (AMD EPYC), summing to 35 min.", "r²SCAN single point, 32 runs: from 8 s (40 atoms, 8 k-points) to 40 s (50 atoms, 24 k-points) on 16 vCPUs (AMD EPYC), summing to 6.4 min.", "r²SCAN DFPT permittivity and Born charges with their ground state (10 atoms, 100 k-points, further k-points of its own for the field's response): 29 s on 16 vCPUs (AMD EPYC).", "phono3py and FourPhonon, phonon Boltzmann transport with three-phonon scattering and randomly sampled four-phonon processes, after a fit of force constants to given forces (10 atoms, 867 three-phonon q-points): 3.0 min on 16 vCPUs (Intel Xeon).", "Together these used 4.9 vCPU-hours."]}}